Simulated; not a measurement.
{"reaction": "[Hg(H₂O)₆]²⁺ + C₂H₈N₂ ⇌ [Hg(C₂H₈N₂)(H₂O)₄]²⁺ + 2 H₂O", "what": "Binding of C₂H₈N₂, to give Hg(II) with 1 × ethylenediamine, at a net charge of +2", "ligand": {"name": "ethylenediamine", "as_a_neutral_molecule": "C₂H₈N₂", "SMILES_without_its_movable_protons,_and_with_its_donors_numbered": "[NH2:1]CC[NH2:2]"}, "about": "An equilibrium in water at 25 °C and infinite dilution, of the sort that decides what wet etches, cleans and polishes dissolve and keep in solution. A complex here has one central atom, and is given in its lowest form found, with whatever number of bound waters that has. Ions and ligands are crossed to fill series, so many of these species would really precipitate, polymerise or react further, or form too slowly to be seen, and none of that is considered.", "series": ["Binding of C₂H₈N₂, to give M(II) with 1 × ethylenediamine, at a net charge of +2", "Binding of L, with a charge of 0, to give Hg(II) with 1 × L, at a net charge of +2", "Binding of C₂H₈N₂, to give Hg(II) with n × ethylenediamine, at a net charge of +2"], "method": {"solvent": "There are two models of the water, both inside a continuum. The fuller one gives each solute 12 explicit outer waters, beyond any that are bound to its centre. The other has no outer waters. The continuum has no hydrogen bonds, and hydrates small or highly charged ions too weakly, so without outer waters a reaction that neutralises charge is often too favourable by many powers of ten.", "structures": "The learned potential OrbMol-v2, with a cheap continuum and corrections from DFT, searched the number of bound waters, the donors, the protons' places, the shape and the conformation. The lowest forms were then relaxed in B3LYP-D4 by PySCF, in C-PCM water with SMD's radii, with def2-SVP on H to F, def2-TZVP on heavier atoms (less the main groups' f functions), and diffuse functions on N, chalcogens and halogens. They were ranked by their free energy in ωB97M-V, the main method, less 8 kJ/mol for each bound water, which is our estimate of its gain from outer waters. The lowest was given outer waters, as were any close second and any likely form with one or two more bound waters, which may last only among outer ones. The lowest of those was then taken, by that method and the potential's vibrations, or by DFT's own where those were in doubt. It's used in every method. The model with no outer waters uses the form from which that cluster was begun, which needn't be its own lowest. Except under its clusters, a species is described below as it is with no outer waters.", "outer_waters": "The learned potential searched about 250 arrangements of the outer waters on that form, and B3LYP-D4 relaxed the whole of the likeliest cluster in which the solute keeps its protons and ligands. Its vibrations are from one-sided differences of DFT's forces, less the potential's estimate of their anharmonic error. A solute X has the chemical potential of X(H₂O)₁₂, less that of (H₂O)₁₂ at a twelfth of the liquid's concentration. One minimum so stands for the liquid's many arrangements. Bound waters may come off as it relaxes, which leaves more than 12 outer ones, and those further ones are subtracted at water's own chemical potential. The solute's conformation isn't searched again among the waters, so it may keep an inner hydrogen bond that they would really open. A free ligand, or an ion with only water's ligands, usually has the mean of two or three independent searches. Any CCSD(T) value with outer waters is ωB97M-V's, plus what CCSD(T) changes in the reaction without them, in which each proton is for this counted as H₃O⁺ less H₂O. There is none if a species has another form among the waters.", "free_energies": "All methods share the terms for nuclear motion: a rigid rotor with B3LYP-D4's unscaled harmonic vibrations, from differences of its forces, with Grimme's free-rotor entropy for modes under about 100 cm⁻¹. Small imaginary wavenumbers, which waters' nearly free turns often give, count as real. The terms include the spin's multiplicity and the symmetry number, which for a complex and its clusters is that of its donors on the nearest ideal polyhedron, halved if it's chiral and its ligand isn't. A linear complex has the whole molecule's, if that is larger. Other forms, conformers and orbital degeneracy aren't counted. Solutes are at 1 mol/L, and water is the pure liquid.", "energies": "Final energies are single points by PySCF, in the def2-TZVPD basis with density fitting, in SMD's continuum of water at 25 °C, with SMD18's radii for Br and I and at least 2 Å for each metal. Elements past Kr have def2's scalar-relativistic core potentials, and there is no other relativity, no spin–orbit coupling and no counterpoise correction. The second continuum is C-PCM, with 1.2 times the van der Waals radii (1.32 Å for H, and at least 2.4 Å for metals) and no surface tensions. The values in a vacuum are on the same structures. There most ions with two or more negative charges don't bind their last electrons, which only the basis holds in. CCSD(T) is a composite estimate of its basis limit in a vacuum, with ωB97M-V's solvation energy added: Hartree–Fock in quadruple zeta, MP2's correlation extrapolated from triple and quadruple zeta (both by PySCF), and Psi4's DLPNO-CCSD(T) less its local MP2 in triple zeta, with its normal cut-offs, but for a tight one on pairs and looser ones on triples. The bases are jun-cc-pV(n+d)Z for H, B to F and Al to Cl, cc-pwCVnZ for the d block, and aug-cc-pwCVnZ less its highest diffuse shell for the heavier p block, with core potentials from Cu on. The d block's outer cores and the heavier p block's d shells are correlated, and other cores are frozen. On 14 small reactions of ours, the local approximation was 0.014 eV (0.6% of their mean size) from canonical CCSD(T) on average, and at most 0.04 eV (3%), and bound every complex a little too weakly. ωB97M-V was repeated in def2-QZVPPD, as a check of the basis. Psi4 repeated ωB97M-V as a second code, with PCMSolver's IEF-PCM on the same spheres, in the median of five tilings. It began from PySCF's orbitals in a small basis, and took from PySCF SMD's surface tensions and any core potentials' integrals.", "water": "With outer waters, a water molecule's chemical potential is the step from (H₂O)₁₂ to (H₂O)₁₃, by the means of about 16 searches of each. Without them, it's that of one molecule in the continuum, at 55.34 mol/L.", "properties": "Charges, spins and Wiberg's bond orders are of ωB97M-V's orbitals in SMD, in intrinsic atomic orbitals that are built on the free atoms' Hartree–Fock orbitals. The frontier levels are that calculation's too, where the lowest empty one is often a diffuse state, and the dipole is about the centre of mass.", "tests": "Of 464 species that were searched again with twice the starts, 13 came out over 14 kJ/mol lower with outer waters, which is 2.5 powers of ten in a constant, and 13 as much higher. The largest fall was 25 kJ/mol. Of 925 searches of outer waters on ions that had several, 1 ended over 25 kJ/mol above their middle one, or the lower of two. Such a stray is left out, but wouldn't be noticed in a complex with a ligand, which nearly always has only one. In 189 reactions with no outer waters, ωB97M-V/def2-QZVPPD was 2.9 kJ/mol from the main method on average (4.2% of their free energies' mean size). In 189 reactions with no outer waters, ωB97M-V by Psi4 was 0.9 kJ/mol from the main method on average (1.3% of their free energies' mean size).", "runs": "The runs below include those on rival forms, whose warnings needn't apply to the forms that are used."}, "doubts": ["Some of these results are doubtful; see the notes after them."], "results": [{"model": "with 12 outer waters", "equation": "[Hg(H₂O)₆]²⁺ + C₂H₈N₂ ⇌ [Hg(C₂H₈N₂)(H₂O)₄]²⁺ + 2 H₂O", "known_error": "Against 553 binding constants that were measured, or follow from measured constants, ωB97M-V's values with 12 outer waters were 2.5 powers of ten off on average (50% of their mean size), with a mean error of +1.8. The other methods' average misses were: PBE0-D3(BJ) 3.3, r²SCAN-D4 2.9, CCSD(T) 2.5 (on 131). Between like-charged cases that differ only in the ion or the ligand, the 2741 changes were off by 67% of their measured mean size, and 92% of the 1754 of a power of ten or more had the right sign. Within one oxidation state, the 2708 changes were off by 67% of their measured mean size, and 92% of the 1736 of a power of ten or more had the right sign. The check of ωB97M-V, whose marks were 2 powers of ten, 50% and 85%, was missed. For the 172 with a ligand that we class, like this one, as binding by two donors, the mean error was +2.3, with a standard deviation of 1.8. For the 78 with this case's charges, the mean error was +2.4, with a standard deviation of 1.8. For the 16 with this ion, the mean error was +0.4, with a standard deviation of 3.3. For the 21 with this ligand, the mean error was +2.8, with a standard deviation of 1.6.", "scatter": "Independent searches of one solute's outer waters scatter by about 6 kJ/mol, which here is a standard deviation of about 1.4 in the value.", "log₁₀ K of binding": {"ωB97M-V": 13.5, "PBE0-D3(BJ)": 14.3, "r²SCAN-D4": 12.6}, "agreement": "The 3 methods agree in sign, and span 1.7, or 13% of ωB97M-V's value. They share the structures and the model of the water, whose errors aren't in that spread."}, {"model": "with no outer waters", "equation": "[Hg(H₂O)₆]²⁺ + C₂H₈N₂ ⇌ [Hg(C₂H₈N₂)(H₂O)₃]²⁺ + 3 H₂O", "known_error": "Against 553 binding constants that were measured, or follow from measured constants, ωB97M-V's values with no outer waters were 9.3 powers of ten off on average (185% of their mean size), with a mean error of +9.3. The other methods' average misses were: PBE0-D3(BJ) 10.0, r²SCAN-D4 10.1, LC-ωPBE-D3(BJ) 10.4, CCSD(T) 9.1 (on 188). Between like-charged cases that differ only in the ion or the ligand, the 2741 changes were off by 121% of their measured mean size, and 93% of the 1754 of a power of ten or more had the right sign. Within one oxidation state, the 2708 changes were off by 120% of their measured mean size, and 93% of the 1736 of a power of ten or more had the right sign. The check of ωB97M-V, whose marks were 2 powers of ten, 50% and 85%, was missed. For the 172 with a ligand that we class, like this one, as binding by two donors, the mean error was +9.8, with a standard deviation of 4.6. For the 78 with this case's charges, the mean error was +4.3, with a standard deviation of 3.5. For the 16 with this ion, the mean error was +5.6, with a standard deviation of 5.1. For the 21 with this ligand, the mean error was +5.5, with a standard deviation of 1.2.", "log₁₀ K of binding": {"ωB97M-V": 17.2, "PBE0-D3(BJ)": 19.4, "r²SCAN-D4": 17.2, "LC-ωPBE-D3(BJ)": 20.1, "CCSD(T)": 20.0}, "agreement": "The 5 methods agree in sign, and span 2.9, or 17% of ωB97M-V's value. They share the structures and the model of the water, whose errors aren't in that spread.", "in_another_continuum": {"ωB97M-V in C-PCM": 19.1}, "repeats": {"ωB97M-V": 17.15, "ωB97M-V/def2-QZVPPD": 17.14, "ωB97M-V by Psi4": 17.19}}], "free_energy's_parts_kJ_per_mol": {"ωB97M-V energy in a vacuum": -75.4, "ωB97M-V SMD solvation": 9.1, "B3LYP-D4 nuclear motion, with spin and symmetry": -31.7, "total with no outer waters": -97.9, "ωB97M-V change to the model with outer waters": 21.0, "total with 12 outer waters": -76.9}, "species": [{"species": "[Hg(H₂O)₆]²⁺", "spin": "singlet", "coordination_number": 6, "shape": "octahedral", "bonds_to_the_centre": [{"donor": "H₂O", "B3LYP-D4_lengths_Å": [2.402, 2.407, 2.409, 2.412, 2.415, 2.415], "ωB97M-V_bond_orders": [0.13, 0.12, 0.12, 0.12, 0.12, 0.12]}], "ωB97M-V_charges_e": {"Hg": 1.53, "H₂O, on average": 0.08}, "most_positive_proton": {"on": "O", "ωB97M-V_charge_e": 0.434, "B3LYP-D4_bond_length_Å": 0.972}, "ωB97M-V_levels_eV": {"highest filled": -11.367, "lowest empty": -0.404}, "ωB97M-V_dipole_D": 6.81, "ωB97M-V_SMD_solvation_energy_kJ_per_mol": -915.9, "CCSD_T1_diagnostic": 0.012, "B3LYP-D4_zero_point_energy_kJ_per_mol": 376.8, "B3LYP-D4_symmetric_stretch_of_the_bonds_to_the_centre_cm⁻¹": 297, "symmetry_number": 24, "searched": {"relaxations by the learned potential": 264, "constitutions ranked by DFT": 12, "forms that DFT began to relax": 9}, "other_forms": [{"form": "[Hg(H₂O)₇]²⁺", "spin": "singlet", "shape": "capped octahedral", "donors": {"H₂O": 7}, "free_energy_above_it_with_no_outer_waters_kJ_per_mol": {"ωB97M-V": 3.3, "PBE0-D3(BJ)": 9.0, "r²SCAN-D4": 0.2, "LC-ωPBE-D3(BJ)": 9.9}}, {"form": "[Hg(H₂O)₅]²⁺", "spin": "singlet", "shape": "trigonal bipyramidal", "donors": {"H₂O": 5}, "free_energy_above_it_with_no_outer_waters_kJ_per_mol": {"ωB97M-V": 6.7, "PBE0-D3(BJ)": 5.3, "r²SCAN-D4": 10.8, "LC-ωPBE-D3(BJ)": 2.3}}], "forms_compared_with_outer_waters": {"about": "Each is from its own search, and as DFT left it. Their free energies are by ωB97M-V and the learned potential's vibrations, and are unsure by about 10 kJ/mol. ", "forms": [{"form": "[Hg(H₂O)₆]²⁺", "spin": "singlet", "shape": "octahedral", "donors": {"H₂O": 6}, "free_energy_kJ_per_mol": 0}, {"form": "[Hg(H₂O)₇]²⁺", "spin": "singlet", "shape": "capped octahedral", "donors": {"H₂O": 7}, "free_energy_kJ_per_mol": 2}]}, "its_clusters_with_outer_waters": [{"hydrogen_bonds_given_to_the_outer_waters": 11, "hydrogen_bonds_taken_from_them": 4, "ωB97M-V_charge_on_them_e": 0.54, "B3LYP-D4_bonds_to_the_centre_Å": {"H₂O": [2.386, 2.406, 2.412, 2.422, 2.432, 2.455]}, "ωB97M-V_chemical_potential_less_that_with_no_outer_waters_kJ_per_mol": -19.4}, {"hydrogen_bonds_given_to_the_outer_waters": 11, "hydrogen_bonds_taken_from_them": 3, "ωB97M-V_charge_on_them_e": 0.63, "B3LYP-D4_bonds_to_the_centre_Å": {"H₂O": [2.362, 2.407, 2.408, 2.448, 2.449, 2.476]}, "ωB97M-V_chemical_potential_less_that_with_no_outer_waters_kJ_per_mol": -22.4}]}, {"species": "C₂H₈N₂", "spin": "singlet", "most_positive_proton": {"on": "N", "ωB97M-V_charge_e": 0.289, "B3LYP-D4_bond_length_Å": 1.022}, "ωB97M-V_most_negative_donor's_charge_e": -0.72, "ωB97M-V_levels_eV": {"highest filled": -8.885, "lowest empty": 1.43}, "ωB97M-V_dipole_D": 0.48, "ωB97M-V_SMD_solvation_energy_kJ_per_mol": -39.3, "CCSD_T1_diagnostic": 0.0093, "B3LYP-D4_zero_point_energy_kJ_per_mol": 288.7, "symmetry_number": 2, "searched": {"relaxations by the learned potential": 132, "constitutions ranked by DFT": 1, "forms that DFT began to relax": 5}, "its_clusters_with_outer_waters": [{"hydrogen_bonds_given_to_the_outer_waters": 0, "hydrogen_bonds_taken_from_them": 2, "ωB97M-V_charge_on_them_e": -0.24, "ωB97M-V_chemical_potential_less_that_with_no_outer_waters_kJ_per_mol": 13.5}, {"hydrogen_bonds_given_to_the_outer_waters": 1, "hydrogen_bonds_taken_from_them": 2, "ωB97M-V_charge_on_them_e": -0.2, "ωB97M-V_chemical_potential_less_that_with_no_outer_waters_kJ_per_mol": 15.6}, {"hydrogen_bonds_given_to_the_outer_waters": 1, "hydrogen_bonds_taken_from_them": 2, "ωB97M-V_charge_on_them_e": -0.24, "ωB97M-V_chemical_potential_less_that_with_no_outer_waters_kJ_per_mol": 13.2}]}, {"species": "[Hg(C₂H₈N₂)(H₂O)₃]²⁺", "spin": "singlet", "coordination_number": 5, "shape": "distorted square pyramidal", "opposite_each_other": ["H₂O and H₂O"], "bonds_to_the_centre": [{"donor": "amine N of C₂H₈N₂", "B3LYP-D4_lengths_Å": [2.302, 2.304], "ωB97M-V_bond_orders": [0.25, 0.24]}, {"donor": "H₂O", "B3LYP-D4_lengths_Å": [2.264, 2.575, 2.584], "ωB97M-V_bond_orders": [0.18, 0.06, 0.06]}], "ωB97M-V_charges_e": {"Hg": 1.44, "C₂H₈N₂": 0.35, "H₂O, on average": 0.07}, "most_positive_proton": {"on": "O", "ωB97M-V_charge_e": 0.443, "B3LYP-D4_bond_length_Å": 0.973}, "ωB97M-V_levels_eV": {"highest filled": -10.32, "lowest empty": -0.172}, "ωB97M-V_dipole_D": 5.76, "ωB97M-V_SMD_solvation_energy_kJ_per_mol": -853.6, "CCSD_T1_diagnostic": 0.0122, "B3LYP-D4_zero_point_energy_kJ_per_mol": 487.8, "symmetry_number": 1, "searched": {"relaxations by the learned potential": 176, "constitutions ranked by DFT": 17, "forms that DFT began to relax": 9}, "other_forms": [{"form": "[Hg(C₂H₉N₂)(OH)(H₂O)]²⁺", "spin": "singlet", "shape": "T-shaped", "donors": {"amine N of C₂H₉N₂": 1, "OH": 1, "H₂O": 1}, "the_ligands'_movable_protons_are_on": {"amine N": 1}, "free_energy_above_it_with_no_outer_waters_kJ_per_mol": {"ωB97M-V": -8.5, "PBE0-D3(BJ)": -24.3, "r²SCAN-D4": -21.9, "LC-ωPBE-D3(BJ)": -19.3}}, {"form": "[Hg(C₂H₉N₂)(OH)]²⁺", "spin": "singlet", "shape": "linear", "donors": {"amine N of C₂H₉N₂": 1, "OH": 1}, "the_ligands'_movable_protons_are_on": {"amine N": 1}, "free_energy_above_it_with_no_outer_waters_kJ_per_mol": {"ωB97M-V": -7.9, "PBE0-D3(BJ)": -23.3, "r²SCAN-D4": -18.9, "LC-ωPBE-D3(BJ)": -21.6}}], "B3LYP-D4_harmonic_wavenumbers_cm⁻¹": "34i 16 36 46 48 51 71 87 100 129 158 181 208 261 283 312 362 371 392 403 446 487 538 578 639 670 870 879 962 1000 1006 1074 1092 1115 1262 1301 1333 1384 1412 1450 1460 1564 1571 1572 1576 1579 3064 3067 3121 3132 3488 3489 3566 3566 3723 3755 3756 3800 3832 3832", "B3LYP-D4_atoms_Å": "Hg 0.000 0.000 0.000; N -0.551 1.441 -1.708; C 0.183 0.987 -2.906; C 0.156 -0.537 -3.025; N 0.752 -1.174 -1.834; H -1.563 1.415 -1.858; H -0.304 2.400 -1.457; H -0.252 1.424 -3.818; H 1.221 1.339 -2.818; H -0.883 -0.889 -3.111; H 0.696 -0.834 -3.937; H 0.487 -2.158 -1.761; H 1.775 -1.134 -1.862; O 2.175 1.236 0.647; O -0.035 -0.256 2.249; O -2.260 -1.191 0.330; H -2.314 -1.904 -0.327; H 0.295 0.544 2.695; H 2.890 0.864 0.105; H 2.089 2.152 0.335; H -2.960 -0.570 0.070; H -0.949 -0.376 2.562", "forms_compared_with_outer_waters": {"about": "Each is from its own search, and as DFT left it. Their free energies are by ωB97M-V and the learned potential's vibrations, and are unsure by about 10 kJ/mol. ", "forms": [{"form": "[Hg(C₂H₈N₂)(H₂O)₄]²⁺", "spin": "singlet", "shape": "octahedral", "donors": {"amine N of C₂H₈N₂": 2, "H₂O": 4}, "free_energy_kJ_per_mol": 0}, {"form": "[Hg(C₂H₈N₂)(H₂O)₃]²⁺", "spin": "singlet", "shape": "square pyramidal", "donors": {"amine N of C₂H₈N₂": 2, "H₂O": 3}, "free_energy_kJ_per_mol": 0}, {"form": "[Hg(C₂H₉N₂)(OH)(H₂O)]²⁺", "spin": "singlet", "shape": "T-shaped", "donors": {"amine N of C₂H₉N₂": 1, "OH": 1, "H₂O": 1}, "the_ligands'_movable_protons_are_on": {"amine N": 1}, "free_energy_kJ_per_mol": 6}]}, "its_clusters_with_outer_waters": [{"its_form_in_this_cluster": {"form": "[Hg(C₂H₈N₂)(H₂O)₄]²⁺", "spin": "singlet", "shape": "octahedral", "donors": {"amine N of C₂H₈N₂": 2, "H₂O": 4}}, "hydrogen_bonds_given_to_the_outer_waters": 12, "hydrogen_bonds_taken_from_them": 4, "ωB97M-V_charge_on_them_e": 0.35, "B3LYP-D4_bonds_to_the_centre_Å": {"amine N of C₂H₈N₂": [2.333, 2.375], "H₂O": [2.428, 2.484, 2.55, 2.592]}, "ωB97M-V_chemical_potential_less_that_with_no_outer_waters_kJ_per_mol": -12.9}], "the_first_cluster's_B3LYP-D4_atoms_Å": "Hg 0.000 0.000 0.000; N 2.298 0.397 0.063; C 2.915 -0.319 -1.063; C 2.082 -0.188 -2.340; N 0.724 -0.713 -2.147; H 2.691 0.092 0.960; H 2.440 1.408 -0.006; H 3.000 -1.380 -0.783; H 3.931 0.060 -1.261; H 2.604 -0.712 -3.156; H 2.001 0.874 -2.621; H 0.083 -0.392 -2.879; H 0.709 -1.735 -2.157; O -0.248 -2.405 0.811; O -2.315 -0.038 -0.729; O -0.608 0.395 2.376; O -0.611 2.519 0.014; H 0.591 -2.562 1.320; H -0.971 -2.351 1.475; H -2.956 -0.111 0.020; H -2.458 -0.816 -1.328; H -1.327 1.079 2.347; H -1.053 -0.429 2.678; H -0.849 2.691 -0.918; H 0.246 2.962 0.227; O 3.238 -0.421 2.833; H 2.729 0.378 3.113; H 4.123 -0.333 3.216; O -2.505 2.278 1.948; H -1.919 2.555 1.205; H -2.615 3.054 2.546; O -2.469 -2.026 -2.552; H -1.793 -2.693 -2.257; H -3.290 -2.518 -2.699; O 1.597 1.725 3.209; H 1.476 2.121 4.085; H 0.762 1.227 3.019; O -1.965 2.101 -2.409; H -2.253 1.395 -1.782; H -2.755 2.636 -2.578; O -1.473 -0.003 -4.258; H -1.665 0.798 -3.726; H -1.883 -0.733 -3.748; O -2.887 4.383 3.684; H -3.059 5.229 3.239; H -2.119 4.561 4.250; O -3.883 -0.006 1.498; H -3.544 0.894 1.736; H -4.849 0.063 1.451; O -2.210 -1.831 2.660; H -2.535 -2.297 3.444; H -2.959 -1.283 2.323; O 1.784 3.377 0.981; H 1.753 2.883 1.835; H 1.903 4.307 1.224; O 2.107 -2.787 2.070; H 2.509 -1.953 2.416; H 2.063 -3.385 2.831; O -0.497 -3.605 -1.600; H -0.652 -4.558 -1.522; H -0.418 -3.269 -0.671"}], "notes_on_the_results": {"doubts": ["C₂H₈N₂: In a cluster with outer waters: It has an imaginary wavenumber of 102i cm⁻¹, which was counted as real, so it may not be a minimum."]}, "run_times": ["a search by a learned potential (OrbMol-v2, with a cheap continuum), with single points by B3LYP-D4 in C-PCM water in PySCF, 3 runs (3 to 19 atoms): 18 to 191 s each on 8 vCPUs (AMD EPYC).", "relaxation of the likeliest forms by B3LYP-D4 in C-PCM water, in PySCF, 4 runs (19 to 25 atoms): 217 to 713 s each on 8 vCPUs (AMD EPYC, Intel Xeon).", "a search by a learned potential (OrbMol-v2, with a cheap continuum), with single points and forces by B3LYP-D4 in C-PCM water in PySCF, 2 runs (22 to 28 atoms): 355 to 561 s each on 8 vCPUs (AMD EPYC).", "relaxation of the likeliest forms by B3LYP-D4 in C-PCM water, in PySCF, 2 runs (3 to 12 atoms): 17 to 76 s each on 4 vCPUs (AMD EPYC).", "vibrations by B3LYP-D4 in C-PCM water, in PySCF, 2 runs (3 to 12 atoms): 5 to 132 s each on 4 vCPUs (AMD EPYC).", "def2-TZVPD single points in PySCF, in four functionals in SMD water, and in ωB97M-V also in C-PCM and a vacuum, 15 runs (3 to 22 atoms): 11 to 431 s each on 4 vCPUs (AMD EPYC, Intel Xeon).", "vibrations by B3LYP-D4 in C-PCM water, in PySCF, 7 runs (16 to 22 atoms): 120 to 494 s each on 16 vCPUs (AMD EPYC, Intel Xeon).", "a search of outer waters by a learned potential (OrbMol-v2, with a cheap continuum), 10 runs (48 to 61 atoms): 456 to 1,449 s each on 32 vCPUs (AMD EPYC, Intel Xeon).", "relaxation with outer waters by B3LYP-D4 in C-PCM water, in PySCF, 10 runs (48 to 61 atoms): 584 to 1,097 s each on 16 vCPUs (AMD EPYC, Intel Xeon).", "def2-TZVPD single points in PySCF, in three functionals in SMD water, 4 runs (58 to 61 atoms): 706 to 1,020 s each on 32 vCPUs (AMD EPYC).", "def2-TZVPD single points in PySCF, in three functionals in SMD water, 6 runs (48 to 55 atoms): 549 to 1,343 s each on 16 vCPUs (AMD EPYC, Intel Xeon).", "vibrations with outer waters by B3LYP-D4 in C-PCM water, in PySCF, 10 runs (48 to 61 atoms): 1,394 to 2,951 s each on 32 vCPUs (AMD EPYC, Intel Xeon).", "a search for forms with more bound waters by a learned potential (OrbMol-v2, with a cheap continuum), with single points by B3LYP-D4 in C-PCM water in PySCF (25 atoms): 79 s on 8 vCPUs (AMD EPYC).", "ωB97M-V/def2-QZVPPD single point in SMD water, in PySCF, 2 runs (19 to 22 atoms): 200 to 211 s each on 8 vCPUs (Intel Xeon).", "ωB97M-V/def2-QZVPPD single point in SMD water, in PySCF, 2 runs (3 to 12 atoms): 8 to 38 s each on 4 vCPUs (AMD EPYC, Intel Xeon)."]}